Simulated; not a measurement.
{"formula": "Bi2MnTeO8", "space_group": "C2/m", "property": "electric field gradients and quadrupole couplings", "method": {"name": "r²SCAN+U (U = 1.7 eV on Mn)", "program": "dft", "known_error": "In our tests on 74 crystals, none a known magnet or with a U, 83 quadrupole couplings lay typically 10% from the measured ones, but small ones can be far off, and in four salts with nearly degenerate d orbitals Fe's Mössbauer splittings were mostly 1.6 to 3 times too large."}, "notes": ["The gradients are for atoms at rest. Vzz is the tensor's principal value of largest size. A coupling is the size of eQVzz/h, for the isotope's tabulated quadrupole moment Q (Stone, IAEA, INDC(NDS)-0833, 2021, and for Bi arXiv:2503.19488). A site's number counts its element's sites in the structure's order. The gradients are calculated with harder PAW data than usual, which can change the gradients at elements other than Bi by about a tenth.", "Spin–orbit coupling is left out, which can move the gradients at and beside Bi and Te. In our tests it moved some heavy elements' by next to nothing, and Bi's in Bi₂Se₃ by over half.", "The gradients are those of the magnetic state, whose order, uneven filling of the orbitals or slight distortion can give a site a gradient or an asymmetry that the structure's symmetry forbids. Where it makes a site's atoms differ, the largest is given. An NQR line leaves out the hyperfine field of that order, which would split it.", "The remaining notes are on the crystal's structure and ground state.", "r²SCAN+U can choose the wrong magnetic order, or give one to a crystal that really has none.", "With a U, an order of the d orbitals can distort a crystal far more than it really does."], "caution": "Some of these results are doubtful; see the notes after them.", "values": {"sites": {"Bi": {"Vzz_1e21_V_per_m2": -7.38, "asymmetry": 0.33, "Vzz_axis": "at 73° to its shortest bond (to O)", "isotope": "209Bi", "quadrupole_coupling_size_MHz": 75.3, "highest_NQR_line_MHz": 12.4}, "Mn": {"Vzz_1e21_V_per_m2": -6.2, "asymmetry": 0.79, "isotope": "55Mn", "quadrupole_coupling_size_MHz": 49.5, "highest_NQR_line_MHz": 13.5}, "Te": {"Vzz_1e21_V_per_m2": -7.96, "asymmetry": 0.26}, "O1": {"Vzz_1e21_V_per_m2": -8.92, "asymmetry": 0.18, "isotope": "17O", "quadrupole_coupling_size_MHz": 5.52, "highest_NQR_line_MHz": 1.65}, "O2": {"Vzz_1e21_V_per_m2": -11.2, "asymmetry": 0.86, "isotope": "17O", "quadrupole_coupling_size_MHz": 6.92, "highest_NQR_line_MHz": 1.87}, "O3": {"Vzz_1e21_V_per_m2": -11.8, "asymmetry": 0.96, "isotope": "17O", "quadrupole_coupling_size_MHz": 7.28, "highest_NQR_line_MHz": 1.94}, "O4": {"Vzz_1e21_V_per_m2": 13.3, "asymmetry": 0.63, "isotope": "17O", "quadrupole_coupling_size_MHz": 8.26, "highest_NQR_line_MHz": 2.32}}}, "structure": {"cell": {"a": 7.145, "b": 6.792, "c": 6.772, "beta": 95.6}, "sites": [["Bi", "4i", 0.4869, 0, 0.2445], ["Mn", "2a", 0, 0, 0], ["Te", "2c", 0, 0, 0.5], ["O", "4g", 0, 0.2771, 0], ["O", "4h", 0, 0.2845, 0.5], ["O", "4i", 0.1508, 0, 0.2702], ["O", "4i", 0.202, 0, 0.7088]], "relaxed_in": "r²SCAN+U (U = 1.7 eV on Mn)", "starting_structure": "a calculated one from the Alexandria database"}, "ground_state": {"method": "r²SCAN+U", "program": "dft", "energy_above_hull_meV_per_atom": 151, "magnetic_order": "antiferromagnetic"}, "notes_on_the_results": {"notes": ["By Löwdin's projections, Bi's p orbital along the axis of Vzz holds 0.52 electrons, and the two across it 0.52 each on average. These counts move charge from anions to cations, so they compare only between sites with like neighbours, and to about 0.03 electron. In our tests an imbalance of under 0.2 electron followed the gradient poorly.", "At Mn, Te, O1, O2, O3 and O4, a coarser mesh of k-points may change the gradient by up to a quarter, or by 0.04 × 10²¹ V/m² where it is small.", "Where the asymmetry is near 1, Vzz's sign and axis say little.", "The remaining notes are on the crystal's structure and ground state.", "The electrons with a U may settle in several states, and this is the lowest that a search found in this cell.", "The crystal comes out as a metal with its U, which suits insulators: a U favours moments, and an order of charges or orbitals that would open a gap can be missed.", "r²SCAN+U can leave a compound of trivalent Mn without a gap, and in another magnetic order, where the real one is an insulating antiferromagnet.", "The search for its ground state included starts in which octahedra of Mn had been given a Jahn–Teller distortion, and the lowest state came from those. Other distortions weren't searched for, so the crystal may be unstable against one.", "Its competing phases had fewer starts in their searches, so one with Mn may have a lower state too, which would raise the energy above the hull."]}, "run_times": {"this_property": ["r²SCAN+U single point with electric field gradients (24 atoms, 676 k-points, spin-polarised, 800 eV cutoff): 15 min on 32 vCPUs (Intel Xeon).", "r²SCAN+U single point with electric field gradients (24 atoms, 288 k-points, spin-polarised, 800 eV cutoff): 3.1 min on 16 vCPUs (Intel Xeon).", "r²SCAN+U single point (24 atoms, 288 k-points, spin-polarised): 82 s on 16 vCPUs (Intel Xeon).", "Together these used 9.0 vCPU-hours."]}}